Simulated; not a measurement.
{"formula": "BaFe2Se3", "space_group": "Pc", "property": "relaxed structure and ground state", "method": {"name": "revPBE+D3", "program": "dft", "in_general": "The crystal is relaxed with density functional theory in a plane-wave PAW code, using revPBE+D3, with spin. That is revPBE, a GGA functional, with the D3(BJ) correction for dispersion forces. DFT starts from a learned potential's guess (PET-MAD or PET-OMat) where that lies near the starting structure, and from the starting structure too where the guess goes far. A few collinear magnetic orders are tried wherever a moment survives, and the relaxation keeps the starting symmetry unless such an order lowers it. All this is at 0 K, for perfectly ordered crystals, without zero-point energy, spin–orbit coupling or a Hubbard U."}, "values": {"volume_Å3_per_atom": 23.38, "density_g_per_cm3": 5.75, "formation_energy_eV_per_atom": -0.862, "band_gap_eV": 0.46, "least_direct_gap_eV": 0.46, "magnetic_order": "antiferromagnetic", "net_spin_moment_μB_per_formula_unit": 0.0, "largest_atomic_spin_moment_μB": 2.79}, "structure": {"cell": {"a": 5.335, "b": 11.678, "c": 10.456, "beta": 120.55}, "sites": [["Ba", "2a", 0, 0.0662, 0], ["Ba", "2a", 0.4599, 0.4334, 0.9602], ["Fe", "2a", 0.0965, 0.2454, 0.3364], ["Fe", "2a", 0.3868, 0.2553, 0.6265], ["Fe", "2a", 0.5741, 0.2461, 0.3348], ["Fe", "2a", 0.865, 0.2548, 0.6255], ["Se", "2a", 0.1636, 0.3601, 0.1655], ["Se", "2a", 0.2894, 0.1493, 0.7901], ["Se", "2a", 0.4886, 0.1094, 0.4888], ["Se", "2a", 0.711, 0.1134, 0.2108], ["Se", "2a", 0.7553, 0.3965, 0.7543], ["Se", "2a", 0.973, 0.3729, 0.4731]], "relaxed_in": "revPBE+D3", "starting_structure": "a measured one from the Crystallography Open Database", "before_relaxation": {"space_group": "Pnma", "cell": {"a": 12, "b": 5.471, "c": 9.216}, "sites": [["Ba", "4c", 0.1841, 0.25, 0.0106], ["Fe", "8d", 0.0053, 0.0007, 0.3546], ["Se", "4c", 0.1273, 0.25, 0.5071], ["Se", "4c", 0.3569, 0.25, 0.7305], ["Se", "4c", 0.3981, 0.25, 0.3174]]}}, "measured": ["Measured at 300 K, in space group Pnma: a = 12.000 Å, b = 5.471 Å and c = 9.216 Å (Caron et al., Physical Review B, 2011; COD 1504313). The relaxed volume is 7.3% smaller. The relaxed crystal is less symmetric than the measured one: its cell's shape differs by strains of up to 0.2%, and its atoms are displaced by up to 0.16 Å."], "notes_on_the_results": {"notes": ["Relaxed BaFe₂Se₃: space group Pc, which is within 0.1 Å of space group Pmn2_1, 24 atoms in the primitive cell, 23.38 Å³ per atom, 5.75 g/cm³", "The crystal began in space group Pnma with 24 atoms in the primitive cell, and lost some of that symmetry.", "Neighbours: Ba1 and Ba2 have 9 Se at 3.28 to 3.74 Å [2 more Se at 4.37 to 4.45 Å]. Fe1, Fe2, Fe3 and Fe4 have 4 Se at 2.36 to 2.47 Å and 3 Fe at 2.56 to 2.78 Å [FeSe₄ tetrahedron, angles 98 to 116°]. Se1 and Se2 have 2 Fe at 2.37 to 2.40 Å (64 to 72° apart) and 4 Ba at 3.35 to 3.74 Å. Se3 has 4 Fe (3 at 2.46 and 1 at 2.47 Å) and 2 Ba at 3.37 Å. Se4 and Se5 have 2 Fe at 2.36 to 2.39 Å (65 to 72° apart) and 3 Ba at 3.28 to 3.34 Å. Se6 has 4 Fe (2 at 2.38 and 2 at 2.39 Å) and 2 Ba at 3.50 Å. The shortest Ba–Fe distance is 3.89 Å.", "Formation energy: −0.862 eV per atom, from bcc Ba (space group Im-3m), ferromagnetic bcc Fe (space group Im-3m) and trigonal Se (space group P3_121).", "Magnetism: antiferromagnetic, with no net moment. Spins are parallel out to 2.62 Å, and opposed in all of the Fe2–Fe4 pairs at 2.78 Å and in all of the Fe1–Fe3 pairs at 2.78 Å. The moments within atomic spheres, whose radii are about 0.4 of each atom's shortest bond and so grow with it, are Fe1 ±2.77, Fe2 ±2.79, Fe3 ±2.78, Fe4 ±2.79, Se3 ±0.12, Se5 ±0.13, Se1 ±0.13 μB.", "This is the lowest state found from 38 collinear starts. On the structure relaxed from parallel spins, rougher runs with fewer k-points give the states these energies in meV per Fe, by the share of Fe–Fe pairs that are opposed: this order (none at 2.52 Å, half at 2.66 Å and half at 6.16 Å), −124; none at 2.52 Å, half at 2.66 Å and all at 6.16 Å, −114; none at 2.52 Å, all at 2.66 Å and half at 6.16 Å, −85; none at 2.52 Å, all at 2.66 Å and none at 6.16 Å, −84; all at 2.52 Å, none at 2.66 Å and all at 6.16 Å, −47; parallel, 0. With each relaxed and with the full k-points, this state lies 171 meV per Fe below parallel spins. The list leaves out further states, from −79 up. In the list, the states at −85, −84, −47 and 0 are metals.", "Band gap (revPBE+D3): 0.46 eV, direct. That is in the zone of the magnetic cell, which is twice as large as the crystal's primitive cell and folds its bands."]}, "run_times": {"this_calculation": ["revPBE+D3 single point, 2 runs (24 atoms): 32 s (60 k-points, light settings) and 99 s (24 k-points, spin-polarised) on 4 vCPUs (Intel Xeon).", "revPBE+D3 single point, 44 runs (spin-polarised): from 12 s (24 atoms, 60 k-points, light settings) to 3.1 min (48 atoms, 90 k-points) on 16 vCPUs, summing to 28 min.", "revPBE+D3 relaxation, 7 runs: from 28 s (24 atoms, 90 k-points, 5 steps) to 14 min (24 atoms, 72 k-points, spin-polarised, 9 steps) on 16 vCPUs, summing to 22 min.", "revPBE+D3 single point with band energies, 2 runs (48 atoms, 32 k-points, spin-polarised): 84 s (bands at 7 k-points) and 7.2 min (bands at 95 k-points) on 16 vCPUs.", "s-dftd3, D3 dispersion energies at several volumes (48 atoms): 1 s on 4 vCPUs (Intel Xeon).", "Together these used 16 vCPU-hours."]}}